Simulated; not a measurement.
{"formula": "SrCu3Rh4O12", "space_group": "Im-3", "property": "magnetic ordering temperature, exchange couplings and magnons", "method": {"name": "r²SCAN linear response, with a classical Monte Carlo", "program": "The DFT code and UppASD 6.0.2"}, "notes": ["These values belong to the calculated collinear order, which may well not be the real one, and another order would have others.", "The spins are turned slightly, with all the electrons free to relax, and the energy is mapped on E = −Σ J e·e over pairs of unit vectors, so a positive J favours parallel spins.", "The response leaves out the U with which the crystal was relaxed.", "The Curie–Weiss temperature is much rougher than an ordering temperature, and can have the wrong sign where couplings compete.", "A coupling's neighbours are the number of such pairs that an atom of its first site has, on average.", "The remaining notes are on the crystal's structure and ground state.", "r²SCAN+U can choose the wrong magnetic order, or give one to a crystal that really has none."], "caution": "Some of these results are doubtful; see the notes after them.", "values": {"curie_temperature_K": 149, "mean_field_temperature_K": 213, "curie_weiss_temperature_K": 181, "model_keeps_the_order": true, "magnon_bandwidth_meV": 289, "mean_spins_with_what_they_induce_μB": {"Cu": 0.56, "Rh": 0.73}, "chief_couplings": [{"pair": "Cu–Rh", "distance_Å": 3.23, "neighbours": 8, "J_meV": 0.26}, {"pair": "Cu–Rh", "distance_Å": 6.19, "neighbours": 8, "J_meV": 0.5}, {"pair": "Cu–Rh", "distance_Å": 6.19, "neighbours": 16, "J_meV": -0.1}, {"pair": "Cu–Cu", "distance_Å": 3.73, "neighbours": 4, "J_meV": 0.23}, {"pair": "Cu–Cu", "distance_Å": 7.46, "neighbours": 2, "J_meV": 8.6}, {"pair": "Cu–Cu", "distance_Å": 7.46, "neighbours": 4, "J_meV": 0.0}, {"pair": "Cu–Cu", "distance_Å": 14.92, "neighbours": 2, "J_meV": -1.0}, {"pair": "Cu–Cu", "distance_Å": 14.92, "neighbours": 4, "J_meV": 0.0}, {"pair": "Rh–Rh", "distance_Å": 3.73, "neighbours": 6, "J_meV": 9.3}, {"pair": "Rh–Rh", "distance_Å": 5.28, "neighbours": 6, "J_meV": -0.42}, {"pair": "Rh–Rh", "distance_Å": 5.28, "neighbours": 6, "J_meV": -0.24}, {"pair": "Rh–Rh", "distance_Å": 7.46, "neighbours": 6, "J_meV": 1.4}]}, "structure": {"cell": {"a": 7.462}, "sites": [["Sr", "2a", 0, 0, 0], ["Cu", "6b", 0, 0.5, 0.5], ["Rh", "8c", 0.25, 0.25, 0.25], ["O", "24g", 0, 0.1772, 0.3097]], "relaxed_in": "r²SCAN+U (U = 3 eV on Cu)", "starting_structure": "a calculated one from the Alexandria database"}, "ground_state": {"method": "r²SCAN+U", "program": "dft", "energy_above_hull_meV_per_atom": 17, "magnetic_order": "ferromagnetic", "kind_of_order_is_decided_in_this_method": false}, "notes_on_the_results": {"notes": ["An oxide or a halide without a gap is often a false metal, whose couplings can be far from the real crystal's.", "In this calculation it is a metal. The moment on O (0.14 μB) counts as induced, and not as a spin. Induced moments are by Hirshfeld's partitioning.", "All of one atom's couplings add up to: Cu +25.4, Rh +56.4 meV. The model fades them out between 12 and 24 Å, and each sum is of the faded ones, though the chief couplings are given whole.", "In the model this order is stable against every small turn, so no spiral, canting or other order lies lower.", "Moments this small change their size as they turn, which the model leaves out, so the temperatures may be wrong by a factor of two or more.", "The magnons are from linear spin-wave theory without anisotropy, and the stiffness D of ħω = Dq² is 349 meV Å². That is an exchange stiffness A of 3.1 pJ/m. But the long waves depend too much on distant couplings for that to be given as a value. The higher magnons would be broadened by the electrons' spin flips. The model holds these small moments at a fixed size, so its magnons may be far off.", "The response is on a k-mesh of 512 points, with a smearing of 0.1 eV.", "A metal's distant couplings converge slowly. In our test on 142 metals of up to 16 atoms, by the force theorem, a k-mesh 1.5 times as fine, with the couplings faded out by 36 Å, changed the mean-field temperature by a median 1%. It changed those stiffnesses and magnon speeds that we would give as values by a median 3%, and one in ten by over 14%, and it reversed the order's stability against small turns in 9 of the metals.", "The remaining notes are on the crystal's structure and ground state.", "The magnetic order is undecided, since the lowest states are too close to rank with confidence.", "The Rh ions lie on a symmetry axis and, by a rough count from the net moment, may have their d level partly filled, and no run started from a Jahn–Teller distortion that alternates from ion to ion. So r²SCAN+U could have missed a gap that needs such a distortion, or an order of the orbitals or charges.", "The crystal comes out as a metal with its U, which suits insulators: a U favours moments, and an order of charges or orbitals that would open a gap can be missed.", "The ground state leaves out spin–orbit coupling, which is strong on Rh, and can change or remove the moments, and with them the order and any gap."]}, "run_times": {"this_property": ["r²SCAN single point (20 atoms, 5×5×5 k-mesh, spin-polarised, light settings): 26 s on 4 vCPUs (Intel Xeon).", "r²SCAN single point with exchange couplings (20 atoms, 8×8×8 k-mesh, spin-polarised): 17 min on 8 vCPUs (Intel Xeon).", "UppASD, classical Heisenberg Monte Carlo temperature scan with the model's ground state and spin waves (7 spins and 6,825 couplings per cell, supercells of some thousands of spins): 4.1 min on 4 vCPUs (AMD EPYC).", "Together these used 2.6 vCPU-hours."]}}